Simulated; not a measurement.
{"formula": "BaPtGa3", "space_group": "Cmcm", "property": "electric field gradients and quadrupole couplings", "method": {"name": "r²SCAN", "program": "dft", "known_error": "These runs use's own PAW data, which differ from the ground state's."}, "notes": ["The gradients are for atoms at rest. Vzz is the tensor's principal value of largest size. A coupling is the size of eQVzz/h, for the isotope's tabulated quadrupole moment Q (Stone, IAEA, INDC(NDS)-0833, 2021). A site's number counts its element's sites in the structure's order.", "Spin–orbit coupling is left out, which can move the gradients at and beside Pt. In our tests it moved some heavy elements' by next to nothing, and Bi's in Bi₂Se₃ by over half.", "We haven't compared a gradient at Pt with measurement, so the known error doesn't cover it."], "caution": "Some of these results are doubtful; see the notes after them.", "values": {"sites": {"Ba": {"Vzz_1e21_V_per_m2": 4.79, "asymmetry": 0.02, "isotope": "137Ba", "quadrupole_coupling_size_MHz": 27.3, "highest_NQR_line_MHz": 13.7}, "Pt": {"Vzz_1e21_V_per_m2": 13.7, "asymmetry": 0.02, "Vzz_axis": "along c"}, "Ga1": {"Vzz_1e21_V_per_m2": 1.72, "asymmetry": 0.67, "isotope": "69Ga", "quadrupole_coupling_size_MHz": 7.1, "highest_NQR_line_MHz": 3.8}, "Ga2": {"Vzz_1e21_V_per_m2": -2.94, "asymmetry": 0.35, "isotope": "69Ga", "quadrupole_coupling_size_MHz": 12.2, "highest_NQR_line_MHz": 6.2}}}, "structure": {"cell": {"a": 6.499, "b": 10.626, "c": 6.272}, "sites": [["Ba", "4c", 0, 0.2561, 0.25], ["Pt", "4c", 0, 0.6112, 0.25], ["Ga", "4c", 0, 0.8534, 0.25], ["Ga", "8e", 0.2432, 0, 0]], "relaxed_in": "r²SCAN", "starting_structure": "a calculated one, made by putting other elements into a structure from the Materials Project or the Crystallography Open Database and relaxing it with the learned potential PET-OMat"}, "ground_state": {"method": "r²SCAN", "program": "dft", "energy_above_hull_meV_per_atom": 0, "magnetic_order": "none"}, "notes_on_the_results": {"notes": ["By Löwdin's projections in the DFT code, Pt's d orbitals hold 9.01 electrons, and dxy + dx²−y² − (dxz + dyz)/2 − dz² is −0.03, with z along the axis of Vzz. These counts move charge from anions to cations, so they compare only between sites with like neighbours, and to about 0.03 electron. A positive imbalance makes Vzz more positive, but uneven p orbitals, which aren't counted, often outweigh it.", "The gradient at Pt is what is left of large parts that cancel.", "At Ba, Ga1 and Ga2, a coarser mesh of k-points may change the gradient by up to a quarter, or by 0.04 × 10²¹ V/m² where it is small."]}, "run_times": {"this_property": ["r²SCAN single point with electric field gradients (10 atoms, 1,792 k-points): 79 s on 4 vCPUs (Intel Xeon).", "r²SCAN single point with electric field gradients on a coarser k-mesh as a check (10 atoms, 900 k-points): 56 s on 4 vCPUs (Intel Xeon).", "r²SCAN single point (10 atoms, 384 k-points): 40 s on 4 vCPUs (AMD EPYC).", "Together these used 12 vCPU-minutes."]}}